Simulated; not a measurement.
{"formula": "NiCrTe2", "space_group": "P2_1/c", "property": "electric field gradients and quadrupole couplings", "method": {"name": "r²SCAN+rVV10", "program": "our DFT code", "known_error": "In our tests on 74 crystals, none a known magnet or with a U, 83 quadrupole couplings lay typically 10% from the measured ones, but small ones can be far off, and in four salts with nearly degenerate d orbitals Fe's Mössbauer splittings were mostly 1.6 to 3 times too large."}, "notes": ["The gradients are for atoms at rest. Vzz is the tensor's principal value of largest size. A coupling is the size of eQVzz/h, for the isotope's tabulated quadrupole moment Q (Stone, IAEA, INDC(NDS)-0833, 2021). A site's number counts its element's sites in the structure's order.", "Spin–orbit coupling is left out, which can move the gradients at and beside Te. In our tests it moved some heavy elements' by next to nothing, and Bi's in Bi₂Se₃ by over half.", "The gradient at Ni is less sure than the known error says. In our repeats of gradients over 0.3 × 10²¹ V/m² that passed our other checks, our DFT code's and VASP's sizes differed by over a quarter at 17 of 48 sites of Ni and 12 of 44 of Ir, against 4% of all others.", "The gradients are those of the magnetic state, whose order, uneven filling of the orbitals or slight distortion can give a site a gradient or an asymmetry that the structure's symmetry forbids. Where it makes a site's atoms differ, the largest is given. An NQR line leaves out the hyperfine field of that order, which would split it.", "The remaining notes are on the crystal's structure and ground state.", "r²SCAN+rVV10 can give a metal moments that are too large, or that the real one lacks, and can choose the wrong order."], "caution": "Some of these results are doubtful; see the notes after them.", "structure": {"cell": {"a": 8.124, "b": 6.195, "c": 7.882, "beta": 116.54}, "sites": [["Ni", "4e", 0.1138, 0.1508, 0.0584], ["Cr", "4e", 0.0306, 0.5288, 0.8159], ["Te", "4e", 0.2177, 0.7586, 0.1468], ["Te", "4e", 0.3062, 0.236, 0.8945]], "relaxed_in": "r²SCAN+rVV10", "starting_structure": "a calculated one from the Alexandria database"}, "values": {"sites": {"Ni": {"Vzz_1e21_V_per_m2": -2.55, "asymmetry": 0.99, "isotope": "61Ni", "quadrupole_coupling_size_MHz": 9.98, "highest_NQR_line_MHz": 5.75}, "Cr": {"Vzz_1e21_V_per_m2": 1.25, "asymmetry": 0.5, "Vzz_axis": "at 79° to its shortest bond (to Ni)", "isotope": "53Cr", "quadrupole_coupling_size_MHz": 4.54, "highest_NQR_line_MHz": 2.36}, "Te1": {"Vzz_1e21_V_per_m2": 17.7, "asymmetry": 0.34}, "Te2": {"Vzz_1e21_V_per_m2": -10.4, "asymmetry": 0.8}}}, "ground_state": {"method": "r²SCAN+rVV10", "program": "our DFT code", "energy_above_hull_meV_per_atom": 74, "magnetic_order": "antiferromagnetic"}, "notes_on_the_results": {"notes": ["By Löwdin's projections, Cr's d orbitals hold 5.03 electrons, and dxy + dx²−y² − (dxz + dyz)/2 − dz² is +0.02, with z along the axis of Vzz. These counts move charge from anions to cations, so they compare only between sites with like neighbours, and to about 0.03 electron. A positive imbalance makes Vzz more positive, but uneven p orbitals, which aren't counted, often outweigh it.", "At Ni, Te1 and Te2, a coarser mesh of k-points may change the gradient by up to a quarter, or by 0.04 × 10²¹ V/m² where it is small.", "Where the asymmetry is near 1, Vzz's sign and axis say little.", "The remaining notes are on the crystal's structure and ground state.", "Against the structure on which the magnetic orders were first compared, the lowest one's relaxation strains the crystal by up to 3.1% and shifts atoms by up to 0.09 Å."]}, "run_times": {"this_property": ["Our DFT code, r²SCAN+rVV10 single point with electric field gradients, 2 runs (16 atoms, spin-polarised): 1.9 min (240 k-points) and 7.0 min (576 k-points) on 16 vCPUs.", "Our DFT code, r²SCAN+rVV10 single point (16 atoms, 256 k-points, spin-polarised): 2.8 min on 16 vCPUs (AMD EPYC).", "Together these used 3.1 vCPU-hours."]}}